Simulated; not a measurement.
{"subject": "Diffusion of one Mn adatom at a B step (with a triangular microfacet) of Ag(111)", "series": ["Adatoms at a B step (with a triangular microfacet) of Ag(111), in which the adatom changes", "Mn adatoms at a B step (with a triangular microfacet) of metals' close-packed faces, in which the substrate's metal changes"], "substrate": "The cell has Ag₉₆ and one adatom, in 11.53 × 13.52 Å at 90°, and is 25.5 Å high. It was cut from the fcc crystal (a = 4.077 Å in r²SCAN+rVV10), with close-packed rows along x, and its lowest 48 atoms are held. The slab is the vicinal (3 3 2) face, whose straight steps have no kinks and lie only five or six rows apart. The clean slab was relaxed in each semilocal method, also from one random shake, which found nothing lower by over 0.02 eV. No other reconstruction was tried, whatever the real face does.", "method": {"r²SCAN+rVV10": "Plane-wave PAW in the DFT code, with a cutoff of 510 eV (the middle of a smooth one), 3 × 3 k-points centred on Γ, Gaussian smearing of 0.15 eV extrapolated to zero, and a dipole correction. Spin is collinear, with a free moment. Each site and saddle is converged to 0.03 eV/Å on DFT's own forces, and each saddle's DFT curvature along its path is negative or nearly zero, unless a doubt says otherwise. Forces had an SCF tolerance of 1e-6 eV an atom, which is looser than the default. Each energy had the default, and the program's search for lower electronic states.", "PBEsol": "Converged in the same way at its own lattice constant (-0.6%), with a cutoff of 420 eV. Its points began at r²SCAN+rVV10's, and it had no search of its own for other sites or paths.", "RPBE": "Converged in the same way at its own lattice constant (+3.3%), with a cutoff of 420 eV. Its points began at r²SCAN+rVV10's, and it had no search of its own for other sites or paths.", "search": "The learned potential PET-OMat-S v1.0.0, corrected to this case's 28 r²SCAN+rVV10 points, proposed the structures. From 18 unlike places it found 5 sites and traced 4 paths between sites, and 3 exchanges with one surface atom, of which DFT followed the lowest if it came within about 0.6 eV of the hops. Every energy here is DFT's, but which sites a saddle joins, and the stability of each point in other directions, rest on that corrected potential.", "left_out": "The energies have no zero-point or thermal part, and no spin–orbit coupling. The cell is neutral, and the surface has no defects but those named."}, "known_errors": ["Against 5 measured barriers along steps, r²SCAN+rVV10's median error is 35% (0.27 eV), and against 10 measured Ehrlich–Schwoebel barriers it is 0.15 eV (120% of their mean size), with 0.68 eV the worst. PBEsol's are 39% and 136%, and RPBE's 30% and 98%. Always guessing the median measured value would err by 18% and 0.05 eV (44%), so both miss our marks. It was noticed afterwards that one measured descent probably counts from a trap at the step's brink. Counted so, r²SCAN+rVV10's median error falls to 0.10 eV (85%), which still misses. Real steps have kinks, at which descent can be easier. On flat faces, mostly of metals, r²SCAN+rVV10's barriers have a median error of 26% against 87 measurements, which misses our mark of 20%.", "Against 26 measured adsorption energies of metal atoms, nearly all on metals, r²SCAN+rVV10's median error is 26% (0.53 eV; always guessing the measured median gives 15%), and it binds too strongly in 21. That misses our mark of 10%.", "A harder search from other starts, begun on another potential, was made for 7 random cases of this sort (1 slower one had not ended, and may do worse). It changed none of 27 barriers by over 0.03 eV, and 1 more had a value in only one of the searches. Rearranged structures are only met by chance, and it met one over 0.1 eV below the usual search's lowest in none of those cases.", "In 4 random cases at steps, one more layer with a finer k-mesh and more vacuum changed barriers by a mean of 0.02 eV (4% of their mean size) and at most 0.05 eV, and adsorption energies by a mean of 0.01 eV (1% or less of their mean size) and at most 0.01 eV. It changed one case's Ehrlich–Schwoebel barriers by more, from +0.09 to -0.06 eV by a hop, and from -0.07 to -0.16 by exchange. Wider terraces weren't tried. "], "meanings": "An adsorption energy is from the clean slab and the free atom, and is negative where the atom binds. The terrace's hop runs along the step, between the first and second rows behind the edge's own. A barrier for descending counts from the lowest site at the brink, or from the terrace's if the brink has none. An Ehrlich–Schwoebel barrier is the descent's saddle less that of the terrace's hop. In an exchange the adatom takes the place of an atom of the edge, and pushes it out to the step's foot. Exchange on the terrace and along the foot isn't covered, though on some (100) faces it is the terrace's easier move.", "energies_eV": {"barrier for hopping on the terrace": {"r²SCAN+rVV10": 0.043, "PBEsol": 0.048}, "barrier for hopping along the step's foot": {"r²SCAN+rVV10": 0.234, "PBEsol": 0.267, "RPBE": 0.204}, "barrier for descending by a hop": {"r²SCAN+rVV10": 0.409, "PBEsol": 0.466, "RPBE": 0.338}, "Ehrlich–Schwoebel barrier, by a hop": {"PBEsol": 0.425}, "barrier for descending by exchange": {"r²SCAN+rVV10": 0.084, "PBEsol": 0.094, "RPBE": 0.047}, "Ehrlich–Schwoebel barrier, by exchange": {"PBEsol": 0.054}, "energy at the step's foot, from the terrace": {"PBEsol": -0.676}, "adsorption energy at the step's foot": {"r²SCAN+rVV10": -2.794, "PBEsol": -3.074, "RPBE": -2.066}}, "agreement_between_methods": ["The barrier for hopping along the step's foot spans 0.063 eV among these 3 methods, or 27% of their mean size.", "The adsorption energy at the step's foot spans 1.008 eV among these 3 methods, or 38% of their mean size.", "Of descent by a hop and descent by exchange, descent by exchange is lower in r²SCAN+rVV10, PBEsol and RPBE.", "They agree on the sign of each energy that more than one of them gives."], "rates_per_second": {"about": "At 25, 100, 250 and 400 °C, for crossing one copy of that saddle from the site that its barrier counts from, by transition-state theory with no tunnelling or recrossing. Every method takes r²SCAN+rVV10's prefactors, which treat the adatom alone, on a held slab, as a quantum harmonic oscillator. The prefactors haven't been checked against measurements, and an error of 0.1 eV in a barrier changes a rate 49-fold at 25 °C and 5.6-fold at 400 °C.", "hopping on the terrace": {"prefactor": "1.6e12, 1.6e12, 1.6e12, 1.6e12 (from vibrations of 2.2, 2.4 and 4.8 THz at the site, and 3.2 and 4.9 THz across the saddle)", "note": "The barrier is under 3 kT from 25 °C in r²SCAN+rVV10, PBEsol and RPBE. The motion is then no longer by separate hops, and the rate is only a scale.", "r²SCAN+rVV10": "3.1e11, 4.3e11, 6.3e11, 7.8e11", "PBEsol": "2.5e11, 3.7e11, 5.7e11, 7.2e11", "RPBE": "4.7e11, 6.1e11, 8.1e11, 9.5e11", "fastest_over_slowest": "1.9, 1.6, 1.4, 1.3"}, "hopping along the step's foot": {"prefactor": "1.9e12, 1.9e12, 1.9e12, 1.9e12 (from vibrations of 2.3, 3.8 and 4.4 THz at the site, and 4.1 and 5.1 THz across the saddle)", "r²SCAN+rVV10": "2.1e8, 1.3e9, 1.0e10, 3.3e10", "PBEsol": "5.8e7, 4.7e8, 5.0e9, 1.9e10", "RPBE": "6.7e8, 3.3e9, 2.0e10, 5.6e10", "fastest_over_slowest": "12, 7.1, 4, 3"}, "descending by a hop": {"prefactor": "2.0e12, 2.0e12, 2.0e12, 2.0e12 (from vibrations of 2.2, 2.5 and 4.8 THz at the site, and 2.9 and 4.5 THz across the saddle)", "r²SCAN+rVV10": "2.4e5, 5.8e6, 2.2e8, 1.7e9", "PBEsol": "2.6e4, 9.9e5, 6.3e7, 6.3e8", "RPBE": "3.8e6, 5.3e7, 1.1e9, 5.7e9", "fastest_over_slowest": "1.5e2, 54, 17, 9.1"}, "descending by exchange": {"prefactor": "1.6e12, 1.6e12, 1.6e12, 1.6e12 (assumed to be that for hopping on the terrace, so these rates may be tenfold off or more)", "note": "The barrier is under 3 kT from 25 °C in RPBE, and from 100 °C in r²SCAN+rVV10 and PBEsol. The motion is then no longer by separate hops, and the rate is only a scale.", "r²SCAN+rVV10": "6.3e10, 1.2e11, 2.6e11, 3.9e11", "PBEsol": "4.2e10, 8.8e10, 2.0e11, 3.3e11", "RPBE": "2.6e11, 3.8e11, 5.8e11, 7.3e11", "fastest_over_slowest": "6.2, 4.3, 2.8, 2.2"}}, "sites_and_saddles_in_r²SCAN+rVV10": {"terrace site": {"nearest_neighbours_A": "2 Ag at 2.65, 1 Ag at 2.67", "distance_beyond_the_edge's_row_A": -4.14, "height_over_the_edge's_row_A": 2.11, "most_displaced_atom_of_the_slab": "Ag, by 0.05 Å", "adatom's_Bader_charge_e": 0.57, "adatom's_Hirshfeld_moment_muB": 5.0, "cell's_moment_muB": 4.79, "change_in_the_work_function_eV": -0.29, "atoms_around_the_adatom_A": "Mn 0.00 0.00 0.00; Ag 1.48 -0.43 -2.15; Ag -1.49 -0.42 -2.15; Ag 0.00 2.06 -1.70; Ag 0.00 -2.84 -2.51; Ag 2.87 2.01 -1.67; Ag -2.87 2.01 -1.67"}, "saddle on the terrace": {"energy_over_the_terrace_site_eV": 0.043, "nearest_neighbours_A": "2 Ag at 2.59, 1 Ag at 3.07, 1 Ag at 3.08", "distance_beyond_the_edge's_row_A": -3.68, "height_over_the_edge's_row_A": 2.09, "most_displaced_atom_of_the_slab": "Ag, by 0.15 Å", "adatom's_Bader_charge_e": 0.57, "adatom's_Hirshfeld_moment_muB": 5.0, "cell's_moment_muB": 4.78, "change_in_the_work_function_eV": -0.29, "adatom's_rough_share_of_the_motion_along_the_path": 0.98, "atoms_around_the_adatom_A": "Mn 0.00 0.00 0.00; Ag 0.78 -0.94 -2.28; Ag -0.78 1.66 -1.82; Ag 2.09 1.51 -1.66; Ag -2.10 -0.85 -2.09; Ag -0.71 -3.32 -2.60; Ag 0.71 3.99 -1.40; Ag -3.62 1.57 -1.74; Ag 3.62 -0.88 -2.18"}, "site at the brink": {"energy_over_the_terrace_site_eV": 0.021, "nearest_neighbours_A": "1 Ag at 2.64, 1 Ag at 2.65, 1 Ag at 2.68", "distance_beyond_the_edge's_row_A": -1.65, "height_over_the_edge's_row_A": 2.09, "most_displaced_atom_of_the_slab": "Ag, by 0.06 Å", "adatom's_Bader_charge_e": 0.56, "adatom's_Hirshfeld_moment_muB": 5.0, "cell's_moment_muB": 4.85, "change_in_the_work_function_eV": -0.29, "atoms_around_the_adatom_A": "Mn 0.00 0.00 0.00; Ag 1.48 -0.46 -2.14; Ag -1.49 -0.46 -2.14; Ag 0.00 2.02 -1.76; Ag 0.00 -2.86 -2.50; Ag 2.86 1.96 -1.74; Ag -2.87 1.96 -1.74"}, "saddle of the descent by a hop": {"energy_over_the_terrace_site_eV": 0.43, "nearest_neighbours_A": "2 Ag at 2.60", "distance_beyond_the_edge's_row_A": 1.13, "height_over_the_edge's_row_A": 1.79, "most_displaced_atom_of_the_slab": "Ag, by 0.06 Å", "adatom's_Bader_charge_e": 0.51, "adatom's_Hirshfeld_moment_muB": 5.09, "cell's_moment_muB": 4.83, "change_in_the_work_function_eV": -0.33, "adatom's_rough_share_of_the_motion_along_the_path": 0.95, "atoms_around_the_adatom_A": "Mn 0.00 0.00 0.00; Ag 1.49 -0.81 -1.97; Ag -1.50 -0.81 -1.97; Ag 0.00 -3.22 -2.30; Ag 0.00 0.57 -3.97; Ag 4.33 -0.80 -1.95; Ag -4.33 -0.80 -1.95"}, "saddle of the descent by exchange": {"energy_over_the_terrace_site_eV": 0.105, "nearest_neighbours_A": "1 Ag at 2.57, 1 Ag at 2.63, 1 Ag at 2.68", "distance_beyond_the_edge's_row_A": -1.07, "height_over_the_edge's_row_A": 1.79, "most_displaced_atom_of_the_slab": "Ag, by 0.71 Å", "adatom's_Bader_charge_e": 0.58, "adatom's_Hirshfeld_moment_muB": 4.9, "cell's_moment_muB": 4.78, "change_in_the_work_function_eV": -0.22, "adatom's_rough_share_of_the_motion_along_the_path": 0.28, "atoms_around_the_adatom_A": "Mn 0.00 0.00 0.00; Ag -0.13 2.07 -1.53; Ag 1.37 -1.13 -1.95; Ag -1.54 -1.08 -1.91; Ag 2.63 1.33 -1.53; Ag -2.89 1.35 -1.54; Ag -0.10 0.28 -4.04"}, "site at the step's foot": {"nearest_neighbours_A": "1 Ag at 2.68, 2 Ag at 2.76, 2 Ag at 2.79", "distance_beyond_the_edge's_row_A": 2.43, "height_over_the_edge's_row_A": -0.11, "most_displaced_atom_of_the_slab": "Ag, by 0.14 Å", "adatom's_Bader_charge_e": 0.65, "adatom's_Hirshfeld_moment_muB": 4.83, "cell's_moment_muB": 4.87, "change_in_the_work_function_eV": -0.07, "atoms_around_the_adatom_A": "Mn 0.00 0.00 0.00; Ag 0.00 -1.10 -2.44; Ag 1.44 1.39 -1.90; Ag -1.44 1.39 -1.90; Ag 1.42 -2.38 -0.27; Ag -1.43 -2.38 -0.27; Ag 2.88 -1.04 -2.31; Ag -2.88 -1.04 -2.31; Ag 0.00 3.81 -1.48"}, "saddle along the step's foot": {"energy_over_the_terrace_site_eV": -0.372, "nearest_neighbours_A": "1 Ag at 2.57, 1 Ag at 2.58, 2 Ag at 2.88", "distance_beyond_the_edge's_row_A": 2.39, "height_over_the_edge's_row_A": -0.09, "most_displaced_atom_of_the_slab": "Ag, by 0.22 Å", "adatom's_Bader_charge_e": 0.65, "adatom's_Hirshfeld_moment_muB": 4.87, "cell's_moment_muB": 4.88, "change_in_the_work_function_eV": -0.09, "adatom's_rough_share_of_the_motion_along_the_path": 0.93, "atoms_around_the_adatom_A": "Mn 0.00 0.00 0.00; Ag 0.00 1.55 -2.05; Ag 0.00 -2.57 -0.24; Ag 1.42 -1.00 -2.30; Ag -1.42 -1.00 -2.30; Ag 2.84 -2.36 -0.29; Ag -2.84 -2.36 -0.29; Ag 2.86 1.42 -1.90; Ag -2.86 1.42 -1.90"}}, "clean_surface": {"work_function_eV": {"r²SCAN+rVV10": 4.37, "PBEsol": 4.46, "RPBE": 4.12}}, "free_atom": {"moment_muB": {"r²SCAN+rVV10": 5.0, "PBEsol": 5.0, "RPBE": 5.0}}, "run_times": ["r²SCAN+rVV10 relaxation of a bulk metal in the DFT code (1 atoms): 8 s on 8 vCPUs (AMD EPYC).", "r²SCAN+rVV10 relaxation of a clean slab (96 atoms): 615 s on 16 vCPUs (AMD EPYC).", "search for sites and paths on the learned potential PET-OMat-S v1.0.0 (97 atoms): 131 s on 8 vCPUs (Intel Xeon).", "r²SCAN+rVV10 single points that steer the search in the DFT code, 8 runs (97 atoms): 16 to 29 s each on one H100.", "search for sites and paths on the learned potential PET-OMat-S v1.0.0, corrected to the DFT points so far, 3 runs (97 atoms): 137 to 188 s each on 8 vCPUs (Intel Xeon).", "r²SCAN+rVV10 points that settle a minimum, and its search for lower states, in the DFT code, 4 runs (97 atoms): 38 to 53 s each on one H100.", "r²SCAN+rVV10 points that settle a saddle, and its search for lower states, in the DFT code, 4 runs (97 atoms): 56 to 75 s each on one H100.", "r²SCAN+rVV10 single point of a clean slab, with the search for lower states, in the DFT code (96 atoms): 1,608 s on 16 vCPUs (AMD EPYC 9755).", "r²SCAN+rVV10 states of a free atom in the DFT code (1 atoms): 39 s on 8 vCPUs (AMD EPYC).", "r²SCAN+rVV10 single points for the adatom's vibrations in the DFT code, 6 runs (97 atoms): 60 to 74 s each on one H100.", "PBEsol relaxation of a bulk metal in the DFT code (1 atoms): 8 s on 8 vCPUs (AMD EPYC).", "PBEsol relaxation of a clean slab, 2 runs (96 atoms): 49 to 337 s each on 16 vCPUs (AMD EPYC).", "PBEsol single point of a clean slab, with the search for lower states, in the DFT code (96 atoms): 371 s on 16 vCPUs (AMD EPYC).", "PBEsol states of a free atom in the DFT code (1 atoms): 10 s on 8 vCPUs (AMD EPYC).", "PBEsol points that settle a minimum, and its search for lower states, in the DFT code, 3 runs (97 atoms): 30 to 38 s each on one H100.", "PBEsol points that settle a saddle, and its search for lower states, in the DFT code, 4 runs (97 atoms): 40 to 44 s each on one H100.", "RPBE relaxation of a bulk metal in the DFT code (1 atoms): 8 s on 8 vCPUs (AMD EPYC).", "RPBE relaxation of a clean slab, 2 runs (96 atoms): 40 to 499 s each on 16 vCPUs (AMD EPYC).", "RPBE single point of a clean slab, with the search for lower states, in the DFT code (96 atoms): 484 s on 16 vCPUs (AMD EPYC).", "RPBE states of a free atom in the DFT code (1 atoms): 13 s on 8 vCPUs (AMD EPYC).", "RPBE points that settle a minimum, and its search for lower states, in the DFT code, 3 runs (97 atoms): 36 to 50 s each on one H100.", "RPBE points that settle a saddle, and its search for lower states, in the DFT code, 4 runs (97 atoms): 43 to 51 s each on one H100."]}